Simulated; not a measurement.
{"formula": "C13H9N3O6S4", "space_group": "P-1", "property": "spin–orbit splittings at the band edges", "method": {"name": "r²SCAN with spin–orbit coupling", "program": "dft", "known_error": "In our tests on 11 semiconductors with no atom heavier than tellurium, r²SCAN's split-off energies were typically 5% under the measured ones (in Carrier and Wei, arXiv:cond-mat/0403409), while its gaps are usually too narrow, and its spin splittings have had only one test against measurement (Sakano et al., arXiv:1205.3005)."}, "notes": ["The bands, and so the gap, were made self-consistent with spin–orbit coupling, with no atom moved.", "The crystal has an inversion, which with time reversal keeps every level twofold, so no band's spins are split.", "Coordinates of k are in the reciprocal axes of the conventional cell."], "caution": "The crystal's structure or ground state is in some doubt; see the notes after the results.", "values": {"r²SCAN_gap_without_the_coupling_eV": 0.4, "r²SCAN_gap_with_the_coupling_eV": 0.4, "valence_top_at": "zone-boundary point k = (0.5, 0, 0)", "conduction_bottom_at": "zone-boundary point k = (0, 0, 0.5)", "valence_spin_splitting_meV": 0, "valence_spin_splitting_coefficient_α_eV_Å": 0, "conduction_spin_splitting_meV": 0, "conduction_spin_splitting_coefficient_α_eV_Å": 0}, "structure": {"cell": {"a": 7.872, "b": 9.564, "c": 11.382, "alpha": 88.64, "beta": 73.67, "gamma": 76.46}, "sites": [["C", "2i", 0.0309, 0.1795, 0.1499], ["C", "2i", 0.0559, 0.3497, 0.2945], ["C", "2i", 0.056, 0.975, 0.4434], ["C", "2i", 0.0813, 0.4761, 0.9565], ["C", "2i", 0.1291, 0.2619, 0.1884], ["C", "2i", 0.1192, 0.6522, 0.6363], ["C", "2i", 0.1451, 0.8165, 0.7777], ["C", "2i", 0.1916, 0.8595, 0.2254], ["C", "2i", 0.2288, 0.7334, 0.6671], ["C", "2i", 0.3314, 0.3575, 0.7643], ["C", "2i", 0.3154, 0.9263, 0.2419], ["C", "2i", 0.4051, 0.446, 0.8129], ["C", "2i", 0.4226, 0.7205, 0.5952], ["H", "2i", 0.0893, 0.1138, 0.0658], ["H", "2i", 0.1327, 0.4149, 0.3239], ["H", "2i", 0.2048, 0.8026, 0.141], ["H", "2i", 0.4007, 0.2887, 0.6827], ["H", "2i", 0.4416, 0.9295, 0.1739], ["H", "2i", 0.4357, 0.814, 0.5391], ["H", "2i", 0.4734, 0.6245, 0.535], ["H", "2i", 0.5086, 0.7167, 0.6558], ["H", "2i", 0.4579, 0.5402, 0.2244], ["O", "2i", 0.1609, 0.4367, 0.5344], ["O", "2i", 0.1964, 0.927, 0.9372], ["O", "2i", 0.2685, 0.6056, 0.4302], ["O", "2i", 0.3658, 0.9462, 0.7539], ["O", "2i", 0.3776, 0.1793, 0.0221], ["O", "2i", 0.4004, 0.3277, 0.1553], ["N", "2i", 0.1894, 0.5579, 0.5258], ["N", "2i", 0.2435, 0.902, 0.8261], ["N", "2i", 0.3153, 0.2549, 0.1169], ["S", "2i", -0.0022, 0.8673, 0.3461], ["S", "2i", 0.1107, 0.3489, 0.8407], ["S", "2i", 0.2728, 0.5434, 0.947], ["S", "2i", 0.2699, 0.0138, 0.3829]], "relaxed_in": "r²SCAN+rVV10", "starting_structure": "a measured one from the Crystallography Open Database"}, "ground_state": {"method": "r²SCAN+rVV10", "program": "dft", "energy_above_hull_meV_per_atom": 541, "magnetic_order": "none"}, "notes_on_the_results": {"notes": ["Without the coupling, neither edge is a threefold level that lies clear of the other bands, so no split-off energy is given.", "The remaining notes are on the crystal's structure and ground state.", "Its cell's a ends 6% shorter than in the measured structure from which it began. The calculation leaves out thermal and zero-point expansion.", "In r²SCAN+rVV10, a gap as narrow as this crystal's is often half the real one, or less."]}, "run_times": {"this_property": ["r²SCAN single point, 2 runs (70 atoms): 10 s (12 k-points) and 28 s (60 k-points) on 16 vCPUs (Intel Xeon).", "r²SCAN single point with band energies, 3 runs (70 atoms, 32 k-points): from 17 s (bands at 37 k-points) to 94 s (bands at 132 k-points) on 16 vCPUs, summing to 2.4 min.", "r²SCAN+SOC single point with band energies (70 atoms, 24 k-points, with a search for the band edges over many further k-points): 86 s on 16 vCPUs (Intel Xeon).", "Together these used 71 vCPU-minutes."]}}